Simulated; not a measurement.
{"formula": "Mg30TiVO32", "space_group": "P4/mmm", "property": "relaxed structure and formation energy", "method": {"name": "r²SCAN+U (U = 1.4 eV on Ti and 1 eV on V)", "program": "dft", "known_error": "On oxides and halides with a U in our tests, it missed measured formation enthalpies by 0.03 eV per atom and volumes by 1% on average. Its competing phases and elements may have used any of our builds. Put on one zero, their energies agreed within 0.13 meV per atom in nine of ten, but about one magnetic run in fifty ended in another state."}, "notes": ["A learned potential took the relaxation's first steps, and DFT finished it. No distortion of lower symmetry was looked for, except any that an order of spins or orbitals brings, so the crystal may be unstable against one.", "The hull is built from a list of measured and predicted phases of these elements, in the same method. Most of those were relaxed by a learned potential and then loosely by DFT, which in a few left the potential's cell as it was.", "The energies of the metals with a U, and of O₂, F₂ and Cl₂, each have a shift that is fitted to measured formation enthalpies.", "A label such as Mg1 counts that element's sites, in the structure's order.", "The formation energy is relative to hcp Mg, Ti's fitted energy, V's fitted energy and O₂'s fitted energy.", "In our tests on oxides, the gap in r²SCAN with a U missed measured ones by 0.5 eV on average, and was about as often too wide as too narrow.", "r²SCAN+U can choose the wrong magnetic order, or give one to a crystal that really has none."], "caution": "Some of these results are doubtful; see the notes after them.", "values": {"formation_energy_eV_per_atom": -2.99, "energy_above_hull_meV_per_atom": 25, "band_gap_eV": 1.55, "density_g_per_cm3": 3.7, "volume_Å3_per_atom": 9.39, "magnetic_order": "ferrimagnetic", "kind_of_order_is_decided_in_this_method": false, "net_moment_μB_per_formula_unit": 1.0, "dimensions_of_bonding": 3, "is_polar": false, "nearest_neighbours_Å": {"Mg–O": 2.04, "V–O": 2.1, "Ti–O": 2.11}, "neighbours": {"Mg1, Mg2, Mg3, Mg4, Mg5, Mg6, Mg7 and Mg8": "6 O at 2.04 to 2.13 Å [MgO₆ octahedron]", "Ti": "6 O (2 at 2.11 and 4 at 2.18 Å) [TiO₆ octahedron]", "V": "6 O (2 at 2.10 and 4 at 2.15 Å) [VO₆ octahedron]", "O1, O3, O4, O5 and O8": "6 Mg at 2.09 to 2.12 Å", "O2": "1 V at 2.10 Å, 1 Ti at 2.11 Å and 4 Mg at 2.13 Å", "O6": "5 Mg (1 at 2.04, 2 at 2.11 and 2 at 2.12 Å) and 1 Ti at 2.18 Å", "O7": "5 Mg (1 at 2.07, 2 at 2.10 and 2 at 2.12 Å) and 1 V at 2.15 Å"}, "shortest_distances_of_other_pairs_Å": {"Mg–Mg": 2.97, "Mg–V": 2.99, "Mg–Ti": 2.99}, "lowest_mixture_of_other_formulas": [{"formula": "MgO", "space_group": "Fm-3m", "share_of_atoms": 0.906, "formation_energy_eV_per_atom": -3.047, "structure_is_from": "the Materials Project"}, {"formula": "MgTiO3", "space_group": "R-3", "share_of_atoms": 0.078, "formation_energy_eV_per_atom": -3.251, "structure_is_from": "the Materials Project"}, {"formula": "V", "share_of_atoms": 0.016}], "energy_above_that_mixture_meV_per_atom": 25}, "structure": {"cell": {"a": 8.44, "c": 8.436}, "sites": [["Mg", "1a", 0, 0, 0], ["Mg", "1b", 0, 0, 0.5], ["Mg", "2e", 0, 0.5, 0.5], ["Mg", "2f", 0, 0.5, 0], ["Mg", "4j", 0.2493, 0.2493, 0], ["Mg", "4k", 0.2494, 0.2494, 0.5], ["Mg", "8s", 0.2498, 0, 0.2499], ["Mg", "8t", 0.2479, 0.5, 0.2506], ["Ti", "1c", 0.5, 0.5, 0], ["V", "1d", 0.5, 0.5, 0.5], ["O", "2g", 0, 0, 0.2503], ["O", "2h", 0.5, 0.5, 0.2506], ["O", "4i", 0, 0.5, 0.2508], ["O", "4l", 0.2488, 0, 0], ["O", "4m", 0.2494, 0, 0.5], ["O", "4n", 0.2417, 0.5, 0], ["O", "4o", 0.2452, 0.5, 0.5], ["O", "8r", 0.2504, 0.2504, 0.2502]], "relaxed_in": "r²SCAN+U (U = 1.4 eV on Ti and 1 eV on V)", "before_relaxation": {"source": "a calculated one from the Alexandria database", "space_group": "P4/mmm", "cell": {"a": 8.55, "c": 8.533}, "sites": [["Mg", "1a", 0, 0, 0], ["Mg", "1b", 0, 0, 0.5], ["Mg", "2e", 0, 0.5, 0.5], ["Mg", "2f", 0, 0.5, 0], ["Mg", "4j", 0.2495, 0.2495, 0], ["Mg", "4k", 0.2492, 0.2492, 0.5], ["Mg", "8s", 0.2497, 0, 0.2499], ["Mg", "8t", 0.2475, 0.5, 0.2503], ["Ti", "1c", 0.5, 0.5, 0], ["V", "1d", 0.5, 0.5, 0.5], ["O", "2g", 0, 0, 0.2502], ["O", "2h", 0.5, 0.5, 0.2471], ["O", "4i", 0, 0.5, 0.2503], ["O", "4l", 0.2492, 0, 0], ["O", "4m", 0.2495, 0, 0.5], ["O", "4n", 0.2437, 0.5, 0], ["O", "4o", 0.2454, 0.5, 0.5], ["O", "8r", 0.2505, 0.2505, 0.2502]]}}, "notes_on_the_results": {"notes": ["Through its 6 O, each Mg shares edges with 10 to 12 Mg, 0 to 1 Ti and 0 to 1 V, and corners with 4 to 6 Mg (Mg–O–Mg 177 to 180°), 0 to 2 Ti and 0 to 2 V. Through its 6 O, Ti shares edges with 12 Mg, and corners with 4 Mg and 2 V. Through its 6 O, V shares edges with 12 Mg, and corners with 4 Mg and 2 Ti.", "No other structure of this formula was found to lie lower.", "The lowest calculated mixture of competing phases rests on the fitted energy of V, with which that metal's compounds are usually off by 0.1 eV for each of its atoms, and seldom by over 0.3. Alloys and other metal-rich compounds of V are left out in r²SCAN+U, and one of them might lower the mixture.", "The magnetic order is undecided, since the lowest states are too close to rank with confidence.", "Occupations of the d shells' natural orbitals, out of 1 for each spin, with U = 1.4 eV on Ti and 1 eV on V: Ti, majority 0.98 × 2, 0.16, 0.14, 0.08 and minority 0.14, 0.13, 0.07, 0.06 × 2; V, majority 0.99 × 3, 0.16 × 2 and minority 0.14, 0.13, 0.06, 0.05 × 2.", "The electrons with a U may settle in several states, and this is the lowest that a search found in this cell. The orbitals with a U have less symmetry than the starting structure, and the atoms were free to follow.", "Whether the band gap is direct is left open, since the calculated cell is nearly 32 copies of a smaller one, whose bands it folds together."]}, "run_times": {"relaxation_and_ground_state": ["The learned potential PET-OMat, first guess at the structure, which DFT may not use (64 atoms): 10 s on 4 vCPUs (AMD EPYC).", "r²SCAN+U single point (64 atoms, 3×3×3 k-mesh, spin-polarised): 37 s on 16 vCPUs (AMD EPYC).", "r²SCAN+U search for the lowest filling of the orbitals (64 atoms, 4 k-points, spin-polarised, light settings): 5.2 min on 16 vCPUs (AMD EPYC).", "r²SCAN+U search for the lowest filling of the orbitals (64 atoms, 4 k-points, spin-polarised, light settings): 32 s on 4 vCPUs (Intel Xeon).", "r²SCAN+U single point, 18 runs: from 13 s (64 atoms, 3×3×3 k-mesh, spin-polarised, light settings) to 37 s (128 atoms, 8 k-points, spin-polarised, light settings) on 16 vCPUs, summing to 7.0 min.", "r²SCAN+U relaxation, 6 runs (spin-polarised): from 36 s (64 atoms, 96 k-points, 2 steps) to 3.2 min (128 atoms, 48 k-points, 4 steps) on 16 vCPUs, summing to 8.2 min.", "r²SCAN+U single point with band energies, 2 runs (64 atoms, 96 k-points, spin-polarised): 64 s (bands at 35 k-points) and 79 s (bands at 24 k-points) on 16 vCPUs (AMD EPYC).", "Together these used 6.3 vCPU-hours."]}}